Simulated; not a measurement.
{"material": "amorphous Hf₆₂Zr₃₈ oxide", "nominal_atomic_percent": {"Hf": 20.67, "O": 66.67, "Zr": 12.67}, "how_its_cells_were_made": "The learned potential PET-MAD-S 1.6 cooled 6 melts of about 102 atoms (starting temperature 4300 to 4500 K) at 95 to 290 K/ps, with its pressure corrected to DFT's, to 45% of their starting temperature, and then to 300 K in a few ps. VASP, in r²SCAN+rVV10 without spin, then relaxed each glass's atoms and volume at 0 K. Springs kept the hot anions from pairing. So fast a quench leaves more disorder than a real glass has, and the composition may really crystallise or unmix.", "cell": "Number 2 of 6. One cell's values scatter about the glass's.", "atoms_in_the_cell": {"Hf": 21, "O": 68, "Zr": 13}, "structure": {"method": "A learned potential's quench, last relaxed in r²SCAN+rVV10 by our DFT code.", "cubic_cell_side_angstrom": 10.738, "positions_angstrom": {"Hf": [[6.43, 0.86, 6.3], [3.49, 2.7, 7.53], [1.75, 5.35, 8.14], [7.98, 3.65, 6.08], [7.64, 5.84, 9.41], [1.97, 10.7, 9.51], [10.58, 8.06, 9.68], [4.66, 4.33, 10.34], [10.28, 3.02, 9.15], [0.32, 2.41, 6.14], [7.53, 5.92, 3.51], [3.55, 7.78, 9.52], [9.84, 10.23, 7.26], [10.03, 3.67, 3.27], [5.03, 3.79, 4.59], [7.7, 3.18, 0.72], [3.25, 0.91, 4.57], [1.57, 5.8, 4.46], [6.94, 9.25, 8.64], [6.67, 8.69, 5.12], [8.8, 10.71, 0.3]], "O": [[1.53, 7.04, 9.21], [8.8, 4.27, 9.97], [8.19, 4.04, 2.46], [0.19, 6.95, 0.68], [5.22, 9.8, 6.03], [2.19, 0.93, 2.84], [0.85, 1.63, 10.31], [3.02, 3.65, 0.75], [10.45, 1.34, 7.85], [3.12, 9.29, 8.2], [0.58, 9.59, 8.55], [1.43, 3.31, 7.7], [3.13, 0.74, 0.43], [10.34, 8.45, 6.3], [8.92, 9.66, 9.08], [1.57, 9.04, 2.73], [5.03, 7.34, 5.27], [6.96, 10.46, 10.42], [7.56, 2.14, 7.26], [5.54, 5.2, 2.99], [3.36, 4.38, 8.73], [8.95, 1.88, 10.39], [2.39, 6.16, 2.56], [6.7, 2.46, 4.76], [7.47, 7.68, 10.25], [5.87, 2.25, 0.85], [10.57, 0.34, 5.46], [0.79, 3.91, 4.59], [6.37, 7.75, 3.18], [10.39, 9.46, 0.49], [5.65, 5.72, 8.95], [3.32, 1.06, 8.63], [7.13, 10.66, 4.29], [0.78, 5.92, 6.43], [4.74, 4.07, 6.61], [9.77, 3.78, 7.19], [6.55, 5.02, 5.23], [6.51, 7.81, 7.29], [3.62, 6.81, 7.58], [5.24, 8.75, 9.89], [3.48, 5.14, 4.62], [5.12, 2.71, 9.18], [8.12, 7.31, 5.08], [4.44, 2.28, 3.36], [5.28, 10.46, 1.28], [0.07, 7.1, 3.89], [2.44, 9.08, 10.69], [2.26, 2.16, 5.79], [10.4, 1.78, 2.55], [9.44, 6.86, 8.49], [9.08, 5.03, 4.73], [4.46, 10.35, 3.55], [3.54, 6.09, 10.73], [0.63, 4.06, 1.79], [8.61, 6.68, 2.09], [7.7, 5.36, 7.36], [4.32, 8.09, 1.75], [6.57, 4.8, 0.26], [8.13, 9.32, 1.71], [0.74, 4.6, 9.77], [5.9, 0.22, 8.25], [4.6, 1.64, 6.02], [7.92, 1.22, 2.03], [9.32, 2.44, 4.86], [7.86, 9.97, 6.68], [9.88, 9.59, 3.57], [2.38, 10.08, 5.54], [2.46, 7.62, 4.96]], "Zr": [[9.12, 0.66, 3.74], [9.96, 8.09, 2.13], [1.7, 2.21, 1.33], [9.51, 6.52, 6.39], [1.7, 5.52, 0.74], [0.84, 9.04, 4.64], [3.62, 8.64, 6.38], [4.3, 6.76, 3.33], [6.34, 8.63, 1.05], [5.12, 0.89, 10.06], [5.91, 1.0, 2.74], [5.57, 5.96, 6.93], [3.16, 9.84, 1.84]]}}, "density": {"method": "The volume that VASP's r²SCAN+rVV10 gave after the learned potential's quench.", "known_error": "It was 4% from the measured density (root mean square) in 45 oxide glasses and dense films.", "g_per_cm3": 8.08}, "thermal_conductivity": {"method": "Calculated by the harmonic theory of Allen and Feldman, in r²SCAN+rVV10 without spin, by our plane-wave PAW DFT code. That relaxed the cell's atoms again at its volume, to 0.003 eV/Å, and found its force constants by perturbation theory, at 500 eV and Γ. They were interpolated to 4×4×4 wavevectors, with the long-ranged forces of the Born charges. A mode's diffusivity sums its couplings to the others by the heat flux, and we gave that sum's delta function a Gaussian's standard deviation of 1.1 meV, which is four spacings of the lower half of the modes. The modes have Bose–Einstein statistics, and the structure is frozen at every temperature. Anharmonicity, the long free paths of sound waves, any electrons' heat and a film's interfaces are left out.", "known_error": "It usually reads low, and it failed its check on films. For about 55 bulk oxide glasses at room temperature, it gave a median 0.8 of the measured value, and 0.65 to 1.1 for eight in ten. About a quarter of those were measured as diffusivities, which we multiplied by our own heat capacities. For 19 oxide and nitride films the median was 0.8 too, but that range was 0.5 to 1.6, and it predicted the changes between one laboratory's films no better than assuming none. In–Zn and In–Ga–Zn oxides read 0.45 to 0.75, and no oxide of Hf or Zr could be checked. Other temperatures are nearly unchecked, and the cold values can be much lower still, as Si₃N₄'s was at 100 K.", "at_300_k_w_per_m_k": 0.984, "along_x_y_and_z_at_300_k_w_per_m_k": [0.994, 1.04, 0.914], "by_temperature_w_per_m_k": {"100 K": 0.473, "150 K": 0.663, "200 K": 0.807, "250 K": 0.91, "300 K": 0.984, "400 K": 1.08, "500 K": 1.13, "600 K": 1.16}}, "dielectric_response": {"method": "Perturbation theory in r²SCAN+rVV10 by our DFT code, on a shifted 2×2×2 mesh, with the ions' part from the harmonic modes at Γ. One soft mode can dominate that part in a cell.", "known_error": "These weren't themselves checked against measurements. In 356 oxide cells both constants were a median 2% above those of a method in VASP, whose static constant erred by about 25% against measured oxides. That one was 1.6 to 1.8 times too high for five of nine films with much La or Zr, and only 0.4 to 0.6 of the four highest measured constants, those of Nb₂O₅, SrTa₂O₆, LaLuO₃ and a bismuth borate.", "electronic_dielectric_constant": 4.6, "static_dielectric_constant": 23.1, "mean_born_charges_e": {"Hf": 5.04, "O": -2.54, "Zr": 5.16}}, "notes_on_the_results": {"remarks": ["1 of the 6 melts showed Bragg peaks at first, and ended amorphous only when cooled again, faster."]}, "run_times": ["r²SCAN+rVV10 relaxation, perturbation theory with a field and Allen–Feldman sums in our DFT code (102 atoms): 733 s on 16 vCPUs (AMD EPYC)."]}